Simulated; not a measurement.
{"series": "Responses to fields and strains: Wurtzites with 1 Ca on cation sites and 1 O on anion sites, in a cell of 48 formula units, stress-free", "what_changes": "the host", "about": "These values are gathered from the members' own records, and the series may have further members that aren't given here. A pair of members is compared in the methods that have both. The methods disagree on it if two put it in opposite orders, each by more than any stated margin, and it's otherwise too close to tell if one is within that margin. Signs are counted likewise. A percentage is null where the mean size is within the margin. Agreement between methods doesn't show that they're right.", "quantities": [{"quantity": "the wurtzite phase's static permittivity along c", "methods_and_checks": ["DFT, for one domain at 0 K, from structures that the learned potential PET-MAD proposed. Each functional has its own relaxations. Against measurements, the static permittivity of stress-free cells in r²SCAN+rVV10 had errors of −35 to +15% (9 values) in AlN and its alloys."], "members": [{"member": "AlN", "r²SCAN+rVV10": 9.32, "r²SCAN": 9.35, "PBEsol": 9.99, "LDA": 9.72, "HSE06": 9.32}, {"member": "Al0.75Sc0.25N", "r²SCAN+rVV10": 12.23, "r²SCAN": 12.25, "PBEsol": 13.09, "LDA": 12.87, "HSE06": 12.13}, {"member": "Al0.67Sc0.33N", "r²SCAN+rVV10": 13.32, "r²SCAN": 13.25, "PBEsol": 14.39, "LDA": 14.27, "HSE06": 13.15}], "agreement": {"margin": 0.05, "all methods": {"on_each_member's_sign": {"agree": 3, "disagree": 0}, "on_each_pair's_order": {"agree": 3, "disagree": 0}}, "r²SCAN against r²SCAN+rVV10": {"on_each_member's_sign": {"agree": 3, "disagree": 0}, "on_each_pair's_order": {"agree": 3, "disagree": 0}, "mean_difference": -0.00667, "mean_absolute_difference_as_percent_of_the_mean_size": 0.3, "mean_absolute_difference_in_changes_between_members_as_percent_of_their_mean_size": 2.5}, "PBEsol against r²SCAN+rVV10": {"on_each_member's_sign": {"agree": 3, "disagree": 0}, "on_each_pair's_order": {"agree": 3, "disagree": 0}, "mean_difference": 0.867, "mean_absolute_difference_as_percent_of_the_mean_size": 7.5, "mean_absolute_difference_in_changes_between_members_as_percent_of_their_mean_size": 10.0}, "LDA against r²SCAN+rVV10": {"on_each_member's_sign": {"agree": 3, "disagree": 0}, "on_each_pair's_order": {"agree": 3, "disagree": 0}, "mean_difference": 0.663, "mean_absolute_difference_as_percent_of_the_mean_size": 5.7, "mean_absolute_difference_in_changes_between_members_as_percent_of_their_mean_size": 13.7}, "HSE06 against r²SCAN+rVV10": {"on_each_member's_sign": {"agree": 3, "disagree": 0}, "on_each_pair's_order": {"agree": 3, "disagree": 0}, "mean_difference": -0.09, "mean_absolute_difference_as_percent_of_the_mean_size": 0.8, "mean_absolute_difference_in_changes_between_members_as_percent_of_their_mean_size": 4.2}}}, {"quantity": "the wurtzite phase's e33, in C/m²", "methods_and_checks": ["DFT, for one domain at 0 K, from structures that the learned potential PET-MAD proposed. Each functional has its own relaxations. Against measurements, the constants e of stress-free cells in r²SCAN+rVV10 had errors of −13 to +24% (14 values) in AlN and its alloys."], "members": [{"member": "AlN", "r²SCAN+rVV10": 1.55, "r²SCAN": 1.5, "PBEsol": 1.63, "LDA": 1.69, "HSE06": 1.57}, {"member": "Al0.75Sc0.25N", "r²SCAN+rVV10": 2.3, "r²SCAN": 2.23, "PBEsol": 2.41, "LDA": 2.54, "HSE06": 2.31}, {"member": "Al0.67Sc0.33N", "r²SCAN+rVV10": 2.7, "r²SCAN": 2.58, "PBEsol": 2.87, "LDA": 3.05, "HSE06": 2.7}], "agreement": {"margin": 0.015, "all methods": {"on_each_member's_sign": {"agree": 3, "disagree": 0}, "on_each_pair's_order": {"agree": 3, "disagree": 0}}, "r²SCAN against r²SCAN+rVV10": {"on_each_member's_sign": {"agree": 3, "disagree": 0}, "on_each_pair's_order": {"agree": 3, "disagree": 0}, "mean_difference": -0.08, "mean_absolute_difference_as_percent_of_the_mean_size": 3.7, "mean_absolute_difference_in_changes_between_members_as_percent_of_their_mean_size": 6.1}, "PBEsol against r²SCAN+rVV10": {"on_each_member's_sign": {"agree": 3, "disagree": 0}, "on_each_pair's_order": {"agree": 3, "disagree": 0}, "mean_difference": 0.12, "mean_absolute_difference_as_percent_of_the_mean_size": 5.5, "mean_absolute_difference_in_changes_between_members_as_percent_of_their_mean_size": 7.8}, "LDA against r²SCAN+rVV10": {"on_each_member's_sign": {"agree": 3, "disagree": 0}, "on_each_pair's_order": {"agree": 3, "disagree": 0}, "mean_difference": 0.243, "mean_absolute_difference_as_percent_of_the_mean_size": 11.1, "mean_absolute_difference_in_changes_between_members_as_percent_of_their_mean_size": 18.3}, "HSE06 against r²SCAN+rVV10": {"on_each_member's_sign": {"agree": 3, "disagree": 0}, "on_each_pair's_order": {"agree": 3, "disagree": 0}, "mean_difference": 0.01, "mean_absolute_difference_as_percent_of_the_mean_size": 0.5, "mean_absolute_difference_in_changes_between_members_as_percent_of_their_mean_size": 1.7}}}, {"quantity": "the wurtzite phase's d33 with its plane clamped, in pm/V", "methods_and_checks": ["DFT, for one domain at 0 K, from structures that the learned potential PET-MAD proposed. Each functional has its own relaxations. Against measurements, the constants d of stress-free cells in r²SCAN+rVV10 had errors of −22 to +28% (9 values) in AlN and its alloys."], "members": [{"member": "AlN", "r²SCAN+rVV10": 4.23, "r²SCAN": 4.11, "PBEsol": 4.84, "LDA": 4.79, "HSE06": 4.33}, {"member": "Al0.75Sc0.25N", "r²SCAN+rVV10": 9.53, "r²SCAN": 9.18, "PBEsol": 11.12, "LDA": 11.37, "HSE06": 9.68}, {"member": "Al0.67Sc0.33N", "r²SCAN+rVV10": 13.83, "r²SCAN": 12.95, "PBEsol": 16.62, "LDA": 17.49, "HSE06": 13.88}], "agreement": {"margin": 0.05, "all methods": {"on_each_member's_sign": {"agree": 3, "disagree": 0}, "on_each_pair's_order": {"agree": 3, "disagree": 0}}, "r²SCAN against r²SCAN+rVV10": {"on_each_member's_sign": {"agree": 3, "disagree": 0}, "on_each_pair's_order": {"agree": 3, "disagree": 0}, "mean_difference": -0.45, "mean_absolute_difference_as_percent_of_the_mean_size": 4.9, "mean_absolute_difference_in_changes_between_members_as_percent_of_their_mean_size": 7.9}, "PBEsol against r²SCAN+rVV10": {"on_each_member's_sign": {"agree": 3, "disagree": 0}, "on_each_pair's_order": {"agree": 3, "disagree": 0}, "mean_difference": 1.66, "mean_absolute_difference_as_percent_of_the_mean_size": 18.1, "mean_absolute_difference_in_changes_between_members_as_percent_of_their_mean_size": 22.7}, "LDA against r²SCAN+rVV10": {"on_each_member's_sign": {"agree": 3, "disagree": 0}, "on_each_pair's_order": {"agree": 3, "disagree": 0}, "mean_difference": 2.02, "mean_absolute_difference_as_percent_of_the_mean_size": 22.0, "mean_absolute_difference_in_changes_between_members_as_percent_of_their_mean_size": 32.3}, "HSE06 against r²SCAN+rVV10": {"on_each_member's_sign": {"agree": 3, "disagree": 0}, "on_each_pair's_order": {"agree": 3, "disagree": 0}, "mean_difference": 0.1, "mean_absolute_difference_as_percent_of_the_mean_size": 1.1, "mean_absolute_difference_in_changes_between_members_as_percent_of_their_mean_size": 1.0}}}, {"quantity": "the wurtzite phase's thickness coupling kt², in %", "methods_and_checks": ["DFT, for one domain at 0 K, from structures that the learned potential PET-MAD proposed. Each functional has its own relaxations. Against measurements, the coupling of stress-free cells in r²SCAN+rVV10 had errors of −4 to +94% (7 values) in AlN and its alloys."], "members": [{"member": "AlN", "r²SCAN+rVV10": 7.4, "r²SCAN": 7.0, "PBEsol": 8.2, "LDA": 8.6, "HSE06": 7.6}, {"member": "Al0.75Sc0.25N", "r²SCAN+rVV10": 16.8, "r²SCAN": 15.8, "PBEsol": 18.8, "LDA": 20.2, "HSE06": 17.2}, {"member": "Al0.67Sc0.33N", "r²SCAN+rVV10": 24.0, "r²SCAN": 22.2, "PBEsol": 27.2, "LDA": 29.7, "HSE06": 24.3}], "agreement": {"margin": 0.15, "all methods": {"on_each_member's_sign": {"agree": 3, "disagree": 0}, "on_each_pair's_order": {"agree": 3, "disagree": 0}}, "r²SCAN against r²SCAN+rVV10": {"on_each_member's_sign": {"agree": 3, "disagree": 0}, "on_each_pair's_order": {"agree": 3, "disagree": 0}, "mean_difference": -1.07, "mean_absolute_difference_as_percent_of_the_mean_size": 6.6, "mean_absolute_difference_in_changes_between_members_as_percent_of_their_mean_size": 8.4}, "PBEsol against r²SCAN+rVV10": {"on_each_member's_sign": {"agree": 3, "disagree": 0}, "on_each_pair's_order": {"agree": 3, "disagree": 0}, "mean_difference": 2.0, "mean_absolute_difference_as_percent_of_the_mean_size": 12.4, "mean_absolute_difference_in_changes_between_members_as_percent_of_their_mean_size": 14.5}, "LDA against r²SCAN+rVV10": {"on_each_member's_sign": {"agree": 3, "disagree": 0}, "on_each_pair's_order": {"agree": 3, "disagree": 0}, "mean_difference": 3.43, "mean_absolute_difference_as_percent_of_the_mean_size": 21.4, "mean_absolute_difference_in_changes_between_members_as_percent_of_their_mean_size": 27.1}, "HSE06 against r²SCAN+rVV10": {"on_each_member's_sign": {"agree": 3, "disagree": 0}, "on_each_pair's_order": {"agree": 3, "disagree": 0}, "mean_difference": 0.3, "mean_absolute_difference_as_percent_of_the_mean_size": 1.9, "mean_absolute_difference_in_changes_between_members_as_percent_of_their_mean_size": 1.2}}}, {"quantity": "the wurtzite phase's C33, in GPa", "methods_and_checks": ["DFT, for one domain at 0 K, from structures that the learned potential PET-MAD proposed. Each functional has its own relaxations. Against measurements, the stiffness of stress-free cells in r²SCAN+rVV10 had errors of −16 to +14% (19 values) in AlN and its alloys."], "members": [{"member": "AlN", "r²SCAN+rVV10": 366.0, "r²SCAN": 366.0, "PBEsol": 336.0, "LDA": 352.0, "HSE06": 363.0}, {"member": "Al0.75Sc0.25N", "r²SCAN+rVV10": 241.0, "r²SCAN": 242.0, "PBEsol": 217.0, "LDA": 223.0, "HSE06": 239.0}, {"member": "Al0.67Sc0.33N", "r²SCAN+rVV10": 195.0, "r²SCAN": 199.0, "PBEsol": 173.0, "LDA": 174.0, "HSE06": 194.0}], "agreement": {"margin": 1.5, "all methods": {"on_each_member's_sign": {"agree": 3, "disagree": 0}, "on_each_pair's_order": {"agree": 3, "disagree": 0}}, "r²SCAN against r²SCAN+rVV10": {"on_each_member's_sign": {"agree": 3, "disagree": 0}, "on_each_pair's_order": {"agree": 3, "disagree": 0}, "mean_difference": 1.67, "mean_absolute_difference_as_percent_of_the_mean_size": 0.6, "mean_absolute_difference_in_changes_between_members_as_percent_of_their_mean_size": 2.3}, "PBEsol against r²SCAN+rVV10": {"on_each_member's_sign": {"agree": 3, "disagree": 0}, "on_each_pair's_order": {"agree": 3, "disagree": 0}, "mean_difference": -25.3, "mean_absolute_difference_as_percent_of_the_mean_size": 9.5, "mean_absolute_difference_in_changes_between_members_as_percent_of_their_mean_size": 4.7}, "LDA against r²SCAN+rVV10": {"on_each_member's_sign": {"agree": 3, "disagree": 0}, "on_each_pair's_order": {"agree": 3, "disagree": 0}, "mean_difference": -17.7, "mean_absolute_difference_as_percent_of_the_mean_size": 6.6, "mean_absolute_difference_in_changes_between_members_as_percent_of_their_mean_size": 4.1}, "HSE06 against r²SCAN+rVV10": {"on_each_member's_sign": {"agree": 3, "disagree": 0}, "on_each_pair's_order": {"agree": 3, "disagree": 0}, "mean_difference": -2.0, "mean_absolute_difference_as_percent_of_the_mean_size": 0.7, "mean_absolute_difference_in_changes_between_members_as_percent_of_their_mean_size": 1.2}}}]}